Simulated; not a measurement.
{"formula": "RhBi", "space_group": "P6_3/mmc", "property": "band gap", "method": {"name": "HSE06, without phonons or spin–orbit coupling", "program": "dft", "known_error": "In our tests HSE06 closed several narrow gaps, of up to 0.3 eV, and an optical one of 0.75 eV. A zero can also be false where the real crystal has a lower symmetry."}, "values": {"band_gap_eV": 0.0, "band_gap_with_spin_orbit_eV": null}, "measured": ["Measured: band gap 0 eV (B8_1, a metal, no gap)."], "structure": {"cell": {"a": 4.13, "c": 5.691}, "sites": [["Rh", "2a", 0, 0, 0], ["Bi", "2c", "1/3", "2/3", 0.25]], "relaxed_in": "r²SCAN", "starting_structure": "a measured one from the Crystallography Open Database"}, "ground_state": {"method": "r²SCAN", "program": "dft", "energy_above_hull_meV_per_atom": 0, "band_gap_eV": 0.0, "band_gap_with_spin_orbit_eV": 0.0, "magnetic_order": "none"}, "notes_on_the_results": {"notes": ["HSE06 with spin–orbit coupling wasn't run, since so plain a metal would have no gap with it either."]}, "run_times": {"this_property": ["HSE06 single point with band energies (4 atoms, 245 k-points, bands at 6 k-points): 31 s on 16 vCPUs (AMD EPYC)."]}}